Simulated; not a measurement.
{"formula": "Pt2Zn", "space_group": "C2/m", "property": "orbital make-up of the electronic states", "method": {"name": "r²SCAN, with Löwdin's projections of the states", "program": "our DFT code", "known_error": "In our tests on 61 crystals, our DFT code and VASP agreed within 0.05 eV on a centre and 1 point on a share nine times in ten, but another choice of orbitals often changes a share by 10 to 60% of itself, and typically moves a centre by 0.1 eV, or by 0.3 for an early metal's d and 0.7 for a metal's p."}, "notes": ["Our DFT code projects the states on free atoms' orbitals, made orthogonal by Löwdin's method, and our own script averages over energy, so counts and shares are approximate.", "A shell's centre is the mean energy of the middle 80% of its filled states, over all its element's atoms, and its marks are the means around their 10% and 90% points. Its count includes its share of the bonds, so a formally empty shell has one too.", "In our tests against measurement (in arXiv:1505.05245 and arXiv:2007.11150), r²SCAN put the d states of Zn and Cd 1.6 to 3.2 eV too high.", "Energies are from the Fermi level, and states are counted down to −12 eV, or −17 for Zn 3d. A shell may have gaps between its marks, so its centre is a mean and needn't be a level. Weight in a distant band can pull a mark far out, and the centre too.", "Densities of states are of both spins, and are converged to about 5%, except beside narrow peaks and in dips. Those at the Fermi level are averaged over about 0.1 eV, so beside a steep edge they take in its tail.", "The rest of the states lies in shells that aren't named, such as most elements' outer s, or in no orbital, as between the atoms. Most metals' empty p shells aren't projected on, so their neighbours' counts and shares take in part of that weight.", "These states are calculated without spin–orbit coupling, which would split Pt 5d."], "caution": "The crystal's structure or ground state is in some doubt; see the notes after the results.", "structure": {"cell": {"a": 8.483, "b": 3.917, "c": 5.47, "beta": 104.7}, "sites": [["Pt", "2a", 0, 0, 0], ["Pt", "2c", 0, 0, 0.5], ["Pt", "4i", 0.3283, 0, 0.1773], ["Zn", "4i", 0.3397, 0, 0.6764]], "relaxed_in": "r²SCAN", "starting_structure": "a calculated one from the Alexandria database"}, "values": {"filled_shells": {"Pt 5d": {"electrons_per_atom": 9.1, "centre_eV": -3.24, "lower_mark_eV": -6.0, "upper_mark_eV": -1.0}, "Zn 3d": {"electrons_per_atom": 10.0, "centre_eV": -7.19, "lower_mark_eV": -7.6, "upper_mark_eV": -6.0}}, "states_at_the_fermi_level_per_eV_per_atom": 0.52, "mean_states_per_eV_per_atom_in_ranges_from_the_fermi_level": {"−1.5 to 0 eV": 0.89, "−0.3 to 0 eV": 0.55, "0 to 0.3 eV": 0.46, "0 to 1.5 eV": 0.3}, "shares_at_the_fermi_level_percent": {"Pt 5d": 80, "Zn 3d": 1, "the rest": 19}, "states_at_the_fermi_level_per_eV_per_atom_of_its_element": {"Pt 5d": 0.63, "Zn 3d": 0.01}}, "ground_state": {"method": "r²SCAN", "program": "our DFT code", "energy_above_hull_meV_per_atom": 17, "magnetic_order": "none"}, "notes_on_the_results": {"notes": ["Within 1.5 eV of the Fermi level the density of states, per eV and atom and averaged over about 0.1 eV, is highest (1.36) at the lower end of that range. Within 1.5 eV of the Fermi level it is lowest (0.20) at +1.40 eV.", "The remaining notes are on the crystal's structure and ground state.", "Another structure of this formula, one built by analogy with a form of Pd₂Zn, in space group Pnma, lies 12 meV per atom below the crystal."]}, "run_times": {"this_property": ["Our DFT code, r²SCAN single point with density of states (6 atoms, 700 k-points, 4,693-point k-mesh for the density of states): 51 s on 16 vCPUs (Intel Xeon)."]}}